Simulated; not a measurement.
{"formula": "Ru(TeO3)2", "space_group": "P2_1/c", "property": "Bader charges", "method": {"name": "r²SCAN, with Bader's analysis of the density", "program": "our DFT code", "known_error": "In our tests on over 100 crystals, our DFT code's and VASP's mean charges of an element differed by 0.01 e in the median, and by about 0.3 e at most, in perchlorates, where our DFT code's match a calculation with all the electrons."}, "notes": ["A Bader charge is not an oxidation state: in a salt it's usually smaller, and in an alloy it also counts how the atoms share the space.", "Our own script averages the atoms' charges, and gives any maximum of the density on a bond between two like atoms of a non-metal or metalloid to those atoms.", "The values leave out spin–orbit coupling.", "The remaining notes are on the crystal's structure and ground state.", "The magnetic orders were compared without spin–orbit coupling, which is strong on Ru, and can change which is lowest.", "r²SCAN can choose the wrong magnetic order, or give one to a crystal that really has none."], "caution": "The crystal's structure or ground state is in some doubt; see the notes after the results.", "values": {"mean_charges_e": {"Ru": 1.92, "Te": 2.37, "O": -1.11}, "mean_basin_volumes_Å3": {"Ru": 10.5, "Te": 20.5, "O": 15.6}}, "structure": {"cell": {"a": 5.402, "b": 7.105, "c": 9.17, "beta": 123.76}, "sites": [["Ru", "2a", 0, 0, 0], ["Te", "4e", 0.3122, 0.1585, 0.7903], ["O", "4e", 0.1869, 0.0881, 0.2468], ["O", "4e", 0.2757, 0.7145, 0.5845], ["O", "4e", 0.3067, 0.1516, -0.0032]], "relaxed_in": "r²SCAN", "starting_structure": "a calculated one from the Open Quantum Materials Database"}, "ground_state": {"method": "r²SCAN", "program": "our DFT code", "energy_above_hull_meV_per_atom": 39, "magnetic_order": "antiferromagnetic"}, "notes_on_the_results": {"notes": ["The remaining notes are on the crystal's structure and ground state.", "Without a U, the gap in r²SCAN of a compound with moments on an open d shell can be several times too narrow."]}, "run_times": {"this_property": ["Our DFT code, r²SCAN single point with Bader charges (36 atoms, 72 k-points, spin-polarised): 52 s on 16 vCPUs (AMD EPYC)."]}}